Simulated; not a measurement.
{"step": "SiFCH3* → CH3* + SiF*", "face": "CoSi(100)", "about": "Part of a network of reactions for the thermal atomic layer deposition of CoSi on itself. The slab was cut from the crystal at rev-vdW-DF2's lattice (a = 4.419 Å), and is 7.5 Å thick, with its lowest 50% of atoms held and Co and Si outermost. In rev-vdW-DF2 it had the lowest surface energy, by only 1 to 3%, of 29 endings of 6 low-index faces that aren't polar, each in its smallest cell, at chemical potentials midway between those of the film's equilibria with its two neighbouring solids. In rev-vdW-DF2's tests of this slab with Cl, CO and an adatom, a finer k-mesh than the energies' moved an energy of adsorption by up to 0.008 eV (0.5%), a wider cell (where the site was the same) by 0.005 eV (0.3%), and more held layers by 0.01 eV (0.7%), where the percentages are of those energies' mean size. The clean slab has no moment in rev-vdW-DF2, but r²SCAN+rVV10 has a magnetic state that is 20 meV an atom lower, which isn't used.", "method": "Plane-wave PAW DFT in our DFT code. rev-vdW-DF2 made the structures and vibrations, from starts that learned potentials proposed, and r²SCAN+rVV10, optB88-vdW and RPBE are single points on those structures. optB88-vdW is close kin to rev-vdW-DF2, so their agreement shows little, and RPBE has no dispersion, so it binds large fragments too weakly. A star marks what is adsorbed. Each fragment is alone in its cell on a clean face, where a film that grows is crowded and rough. Energies are electronic, with no zero-point energy unless they say so. The slab is Co48Si48, with its lowest 48 atoms held, in a cell of 1.17 nm² by 25 Å, with a dipole correction. Its k-mesh is 2×2 shifted for structures and 3×3 for energies, which are extrapolated from a Gaussian smearing of 0.2 eV. Each energy had a search for lower electronic states. rev-vdW-DF2's also tested for a magnet, and the other methods have spin only where it found one. Wavenumbers are with the slab held still, so by the reduced mass the stretch of a bond to one of its atoms is too low, by up to about half where that atom is much the lighter. Reactants and products are each at their lowest found, and apart, from runs that aren't among those timed here. Atoms count as bonded within 1.22 times the sum of their covalent radii plus 0.1 Å, and hollows of different stacking aren't told apart.", "search": "The learned potential PET-MAD began 18 scans and 40 guesses with the bonds half made, and refined the lowest, which it also tried at 24 other places. Another learned potential climbed from 32 copies of the lowest tops. DFT tried 4 of the lowest paths, and a lower one may exist. Moves between sites and conformers are taken to be faster than the step. One calculator jumped between all these structures, which is the likely cause of any warning on its trajectory's energy.", "known_errors": ["Against 15 barriers of small molecules on Ru, Rh, Ir and NiAl, derived from measurements (three are those of functionals that match molecular beams, one of them RPBE), the mean absolute error was 0.41 eV (46% of the mean size) in rev-vdW-DF2, 0.50 (55%) in r²SCAN+rVV10, 0.35 (39%) in optB88-vdW and 0.16 (18%) in RPBE. On average rev-vdW-DF2 put the 7 from the gas 0.56 eV (77%) too low, the 5 splittings on the surface 0.29 eV (31%) too low and the 3 recombinations 0.28 eV (22%) too high. In rev-vdW-DF2, 29 differences between them of over 0.2 eV (0.87 on average) were 58% off, and 86% had the right sign. So rev-vdW-DF2 missed our pass mark (0.2 eV and 25%, with differences under 50% off and 85% right in sign). RPBE met it. Trends between faces are barely tested. No measured case had a halogen, a precursor or a large ligand, or was on Mo or a silicide.", "A random 162 steps were searched again on PET-MAD alone, about three times as hard and from another seed. In rev-vdW-DF2 its top was over 0.1 eV lower (about 14% of a typical barrier) in 24, and that much higher in 11. Only 10 of the lower ones were converged saddles that lead to the products, and those were at most 0.5 eV lower.", "As a test of the program alone, VASP made r²SCAN+rVV10 single points on the same structures for 1099 steps of smaller fragments without spin. Its barriers differed from our DFT code's by a mean 0.004 eV (0.6% of their mean size), and by at most 0.03."], "outcome": "The top is a saddle that was converged on DFT's forces, with a negative curvature along its mode. DFT relaxations from its two sides gave the structures before and after it. Those could stop at 0.05 eV/Å, so either may be a shelf and no true minimum.", "top_above_the_reactants_eV": {"rev-vdW-DF2": 0.87, "r²SCAN+rVV10": 0.76, "optB88-vdW": 0.98, "RPBE": 1.08, "range": "0.32 eV, 35% of their mean size (0.22 eV without RPBE)"}, "reaction_energy_eV": {"rev-vdW-DF2": 0.37, "r²SCAN+rVV10": 0.21, "optB88-vdW": 0.51, "RPBE": 0.58, "range": "0.37 eV, 89% of their mean size (0.30 eV without RPBE)", "signs": "agree"}, "rates": {"about": "By transition-state theory, at kT/h over the highest in free energy of the top and the two sides, with no tunnelling, diffusion or count of equivalent paths. Where two fragments meet, a constant is per site, and is to be multiplied by both coverages. The adsorbate's atoms vibrate harmonically on a rigid slab, with imaginary modes and those under 50 cm⁻¹ raised to that, which understates the entropy of what is loosely bound.", "°C": [200, 300, 400], "forward": {"rev-vdW-DF2_zero_point_change_to_the_top_eV": -0.01, "rev-vdW-DF2_prefactor_over_the_top_at_300_°C_per_s": "3.6e+11", "log10_rate_constant_per_s": {"rev-vdW-DF2": [2.4, 4.0, 5.1], "r²SCAN+rVV10": [3.5, 4.9, 5.9], "optB88-vdW": [1.2, 3.0, 4.3], "RPBE": [0.1, 2.1, 3.5], "range": [3.4, 2.8, 2.4], "range_without_RPBE": [2.3, 1.9, 1.6]}}, "backward": {"rev-vdW-DF2_zero_point_change_to_the_top_eV": 0.01, "rev-vdW-DF2_prefactor_over_the_top_at_300_°C_per_s": "6.7e+12", "log10_rate_constant_per_s": {"rev-vdW-DF2": [7.4, 8.3, 9.0], "r²SCAN+rVV10": [6.8, 7.9, 8.7], "optB88-vdW": [7.6, 8.6, 9.2], "RPBE": [7.3, 8.3, 9.0], "range": [0.8, 0.7, 0.5], "range_without_RPBE": [0.8, 0.7, 0.5]}}}, "in_rev-vdW-DF2": {"apart": {"SiFCH3*": "Si to 1 Co and 1 Si", "CH3*": "C to 1 Co and 1 Si; H to 1 Co", "SiF*": "Si to 2 Co and 2 Si"}, "along_the_path": {"before": {"eV_against_the_top_on_the_structures_mesh": -0.73, "parting_C1–Si5_Å": 1.88, "bonded": "Si to 2 Co and 2 Si"}, "top": {"eV_against_the_top_on_the_structures_mesh": 0.0, "parting_C1–Si5_Å": 2.58, "bonded": "C to 1 Co; Si to 3 Co and 1 Si"}, "after": {"eV_against_the_top_on_the_structures_mesh": -0.1, "parting_C1–Si5_Å": 3.99, "bonded": "C to 1 Co and 1 Si; Si to 2 Co and 2 Si"}}, "at_the_top": {"bonds_to_the_slab_Å": {"C1–Co(s)": [2.08], "Si5–Co(s)": [2.17, 2.3, 2.58], "Si5–Si(s)": [2.27]}, "own_bonds_Å": {"C1–H2": 1.1, "C1–H3": 1.1, "C1–H4": 1.1, "Si5–F6": 1.61}, "bader_charge_e": 0.04, "bader_charges_e": {"C1": -0.28, "H2": 0.01, "H3": 0.0, "H4": 0.01, "Si5": 1.15, "F6": -0.86}, "work_function_eV": {"clean": 4.79, "with_it": 4.9}, "d_band_centre_of_the_bonded_atoms_when_clean_eV": -1.15, "largest_move_of_a_slab_atom_Å": 0.35, "wavenumbers_cm-1": "75i 89 104 119 128 240 297 309 402 703 742 871 1184 1393 1428 2930 2999 3029", "structure_Å": "C1 0.00 0.00 2.12; H2 -0.41 -0.75 2.81; H3 0.95 0.38 2.53; H4 -0.68 0.86 2.10; Si5 1.83 -1.55 1.17; F6 2.42 -1.47 2.66; Co(s) -0.04 -0.67 0.16; Co(s) 2.40 -1.14 -0.87; Si(s) 0.59 -3.01 -0.03; Co(s) 2.82 -3.62 -0.01"}}, "run_times": ["a search for a fragment's poses with the learned potential PET-MAD (102 atoms): 422 s on 16 vCPUs (AMD EPYC).", "a search for a step's saddles with the learned potential PET-MAD (102 atoms): 1,224 s on 16 vCPUs (AMD EPYC).", "rev-vdW-DF2 search for a saddle and its ends in our DFT code, with the learned potential PET-MAD choosing the steps, 2 runs (102 atoms): 574 to 2,098 s each on 16 vCPUs (AMD EPYC, Intel Xeon).", "rev-vdW-DF2 relaxation of a slab in our DFT code (96 atoms): 26 s on 16 vCPUs (AMD EPYC).", "rev-vdW-DF2 single point on a slab in our DFT code, with a search for lower electronic states, 3 runs (96 to 102 atoms): 18 to 683 s each on 16 vCPUs (AMD EPYC, Intel Xeon).", "r²SCAN+rVV10 single point on a slab in our DFT code, with a search for lower electronic states, 2 runs (96 to 102 atoms): 173 to 551 s each on 16 vCPUs (AMD EPYC, Intel Xeon).", "optB88-vdW single point on a slab in our DFT code, with a search for lower electronic states, 2 runs (96 to 102 atoms): 42 to 49 s each on 16 vCPUs (AMD EPYC).", "RPBE single point on a slab in our DFT code, with a search for lower electronic states, 2 runs (96 to 102 atoms): 36 to 45 s each on 16 vCPUs (AMD EPYC).", "searches for saddles and their ends with a learned potential, and not DFT (102 atoms): 28 s on one shared H100.", "rev-vdW-DF2 force constants of an adsorbate by finite differences in our DFT code (102 atoms): 548 s on 16 vCPUs (AMD EPYC)."]}